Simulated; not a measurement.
{"formula": "Zr3TaC4", "space_group": "Pm-3m", "property": "surface energy and work function", "of": {"face": "(1 0 0)", "terminations": ["ZrTaC2, with Zr2C2 at 2.32 Å beneath it as cut", "Zr2C2, with ZrTaC2 at 2.32 Å beneath it as cut"]}, "method": {"name": "r²SCAN on a slab", "program": "dft", "known_error": "In our r²SCAN tests, work functions were 0.2 eV too low on average and up to 0.7 (37 faces of 16 crystals), and five elements' mean surface energies within 21% of measurement; compounds' are untested."}, "notes": ["The surface stress is rough: in our test on one face of a metal, it went from 0.8 to 1.9 N/m with the mesh and the thickness.", "The cut breaks 18.6 Zr–Ta (3.28 Å), 18.6 Zr–Zr (3.28 Å), 13.9 Zr–C (2.32 Å) and 4.6 Ta–C (2.32 Å) bonds per nm², for the two new faces together.", "The slab's two sides differ, so its energy and stress are their means, and any pair of numbers is in the order of the terminations.", "The slab is bare and stoichiometric. A learned potential (PET-OMat) chose its cut and starting positions, from which r²SCAN relaxed it, with its middle held. A reconstruction may have been missed, and no other thickness was tried.", "The values leave out spin–orbit coupling."], "caution": "The crystal's structure or ground state is in some doubt; see the notes after the results.", "structure": {"cell": {"a": 4.64}, "sites": [["Zr", "3c", 0, 0.5, 0.5], ["Ta", "1a", 0, 0, 0], ["C", "1b", 0.5, 0.5, 0.5], ["C", "3d", 0.5, 0, 0]], "relaxed_in": "r²SCAN", "starting_structure": "a calculated one, made by putting other elements into a structure from the Materials Project or the Crystallography Open Database and relaxing it with the learned potential PET-OMat", "slab": {"atoms": 24, "thickness_A": 13.9, "surface_cell": {"a": 4.64, "b": 4.64, "gamma": 90.0}}}, "values": {"mean_surface_energy_J_per_m2": 1.64, "work_function_eV": [3.65, 3.38], "mean_tensile_surface_stress_averaged_over_directions_N_per_m": 3.0, "outer_atoms_move_out_from_slab_middle_A": [{"Zr": -0.04, "Ta": -0.2, "C": 0.0}, {"Zr": -0.08, "C": {"least": -0.13, "greatest": 0.03}}]}, "ground_state": {"method": "r²SCAN", "program": "dft", "energy_above_hull_meV_per_atom": 26, "magnetic_order": "none"}, "notes_on_the_results": {"notes": ["The remaining notes are on the crystal's structure and ground state.", "Another structure of this formula, one from Alexandria in space group Cmmm, lies 25 meV per atom below the crystal."]}, "run_times": {"this_property": ["The learned potential PET-OMat, first guess at the structure, which DFT may not use (8 atoms): 13 s on 4 vCPUs (AMD EPYC).", "The learned potential PET-OMat, screening and relaxations of candidate slabs, 3 runs (at most 112 atoms): from 24 s (1 face) to 73 s (7 faces) on 16 vCPUs, summing to 2.0 min.", "r²SCAN relaxation in a fixed cell (24 atoms, 64 k-points, cell with vacuum, 5 steps): 10 s on 16 vCPUs (AMD EPYC).", "r²SCAN single point (24 atoms, 144 k-points, cell with vacuum): 15 s on 16 vCPUs (AMD EPYC).", "r²SCAN single point (8 atoms, 2,016 k-points): 25 s on 4 vCPUs (Intel Xeon Platinum 8488C).", "r²SCAN relaxation in a fixed cell, 2 runs (cell with vacuum): 29 s (40 atoms, 32 k-points, 5 steps) and 45 s (32 atoms, 48 k-points, 7 steps) on 16 vCPUs (AMD EPYC).", "r²SCAN single point, 3 runs: from 28 s (8 atoms, 2,160 k-points) to 2.5 min (32 atoms, 108 k-points, cell with vacuum) on 4 vCPUs, summing to 3.9 min.", "r²SCAN single point (40 atoms, 72 k-points, cell with vacuum): 79 s on 16 vCPUs (Intel Xeon).", "Together these used 98 vCPU-minutes.", "These runs were for 3 cuts of its faces together."]}}